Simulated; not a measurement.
{"material": "amorphous SiO₂/largely crystalline HfO₂ with an oxide layer of 75% Ta and 25% Al", "family": "dipole layers between amorphous silica and largely crystalline hafnia", "design": {"dopant": "Al", "codopant": "Ta", "share": 75}, "added_cations_1e14_per_cm2": {"Al": 1.81, "Ta": 5.44}, "method": "Learned potentials made this structure. NEP89 quenched the two films, and PET-MAD relaxed them, and then, with every mass set to 25 u, melted the middle of the stack at 5000 K, held it at 3200 K for 4.5 ps, cooled it to 1400 K in 9 ps and then to 100 K, and relaxed it. r²SCAN at 500 eV (PAW, Γ point, dipole correction) then relaxed it for up to 12 steps, towards 0.12 eV/Å. Atoms tagged 0 stayed where the potentials put them, and those tagged 2 moved as one body. The undoped stacks' and crystalline oxides' values were calculated beforehand in the DFT code, with the same PAW files. A threshold shift is the vacuum step of a blank, which is the same stack with a layer of HfO₂, less this stack's.", "check_against_measurements": "This method missed its check: for six elements, differences between mean shifts were 0.32 V off, where 0.25 was allowed and predicting no change gives 0.44. That supports a large change's direction, and not its size. The other quantities are unchecked. Measured with Al alone, in other stacks: +40 mV for each 10¹⁴/cm² (Suarez-Segovia et al., IEEE Electron Device Letters), and +0.12 V for 0.56 nm of its oxide (Zheng et al., IEEE Transactions on Electron Devices, 2022).", "limits": "There is no silicon channel, gate metal or fixed charge, and the layer was put at the interface by hand. The potentials have no explicit long-range electrostatics. PET-MAD's energies favour large dipoles more than r²SCAN's do, so it probably exaggerates differences between layers. The slab's free faces can set its gap. The melt's height is fixed by an assumed volume for each oxide, which the added thickness mostly repeats.", "note": "This is one small glass. Its step scatters from glass to glass by 0.6 to 1.2 V, depending on the layer, so only the mean of many is a prediction. A state's shares are as the DFT code divides it among the atoms, and another division would give other shares.", "zero_of_the_shifts": "The blank only adds HfO₂ to HfO₂, which should shift nothing, yet its vacuum step lies 0.26 ± 0.05 V from that of the stack with no layer, for an unknown cause. So the zero of these shifts is unsure by about that much, and those from the blank were mostly more negative than the measured ones.", "threshold_shift_of_all_cells_V": {"mean": 0.017, "standard_error": 0.079, "cells": 126, "mean_from_the_stack_with_no_layer": 0.278}, "r2SCAN": {"vacuum_step_hafnia_less_silica_eV": -1.552, "slab_gap_eV": 3.421, "highest_filled_state_shares": {"Si": 0.02, "O": 0.95, "Hf": 0.01, "Ta": 0.01, "Al": 0.0}, "lowest_empty_state_shares": {"Si": 0.0, "O": 0.35, "Hf": 0.05, "Ta": 0.6, "Al": 0.0}, "threshold_shift_V": 0.311, "largest_force_left_eV_per_angstrom": 0.112, "dopants": {"Al": {"effective_coordination_number": 4.22, "oxygen_bond_angstrom": 1.785, "share_of_its_oxygens_on_Si": 0.33, "share_of_its_oxygens_on_Hf": 0.11}, "Ta": {"effective_coordination_number": 4.8, "oxygen_bond_angstrom": 1.929, "share_of_its_oxygens_on_Si": 0.24, "share_of_its_oxygens_on_Hf": 0.48}}, "Si_O_Si_bridges": 44, "oxygens_on_one_Si": 8, "O_O_bonds": 0}, "structure_from_the_learned_potentials": {"cell_angstrom": [10.5, 10.5, 29.0], "elements": "Si Si O O O O Si Si O Si Si Si O O Si O O O O O Si Si Si O Si Si O O Si Si O Si O O O O O Si Si O O O O O O O O O O O Si O Si O O O Si O O O Si O O O O O O O O Si Si O O O O O Hf Hf Hf O O O Hf O O O O O Hf O Hf O Hf O O O O Hf O O Hf O Hf Hf Hf O O Hf Hf O Hf O O O O O Hf O O O O O Hf Hf Hf O Hf O Hf O O O O O O Hf O O O O O Hf O Hf O Ta Ta Ta O O O Al O O Ta O O O O O Al O O Ta O O O O Ta O", "tags": "11101110100010000010101010011111000100001110011001001010010111100110010111211111121212222121212112221222111211222212111221212112221111222222112111111111111111111111111111", "positions_angstrom": [[0.188, 0.494, 10.793], [8.134, 1.02, 8.969], [1.862, 5.671, 9.322], [2.651, 1.291, 7.013], [10.35, 9.857, 11.842], [8.97, 6.442, 11.573], [3.289, 9.096, 12.778], [8.625, 1.405, 5.903], [6.293, 6.778, 11.355], [2.862, 2.906, 6.943], [1.826, 6.92, 8.296], [10.411, 3.842, 5.854], [4.185, 7.815, 13.272], [6.499, 3.457, 7.176], [7.624, 4.631, 7.221], [4.256, 3.054, 6.022], [7.015, 5.874, 6.397], [8.949, 10.359, 5.481], [8.06, 8.773, 15.601], [7.37, 8.236, 5.355], [7.126, 8.665, 14.204], [3.783, 0.12, 7.05], [2.946, 4.542, 9.706], [3.461, 9.398, 6.019], [7.741, 7.512, 11.436], [7.291, 8.768, 8.561], [8.755, 1.414, 7.546], [6.159, 9.94, 14.171], [9.327, 4.922, 11.994], [7.604, 3.827, 9.975], [4.363, 5.969, 15.3], [4.989, 6.581, 13.921], [2.096, 7.242, 5.15], [6.136, 8.044, 7.671], [7.091, 1.838, 5.417], [2.019, 5.38, 14.374], [9.135, 4.276, 6.766], [0.604, 6.722, 5.637], [6.324, 7.329, 6.208], [3.176, 3.6, 8.402], [0.412, 1.953, 11.489], [1.848, 8.754, 13.338], [9.388, 0.618, 9.859], [7.843, 4.937, 8.784], [9.776, 2.42, 5.271], [7.782, 8.201, 9.984], [1.742, 8.29, 9.157], [1.421, 3.504, 6.436], [3.222, 7.095, 7.473], [8.959, 3.886, 10.827], [3.409, 7.758, 5.995], [8.639, 8.682, 7.602], [5.436, 5.412, 11.343], [4.869, 7.239, 5.486], [3.368, 9.232, 11.127], [10.0, 7.893, 5.372], [8.78, 8.806, 5.954], [1.554, 0.232, 9.928], [7.026, 10.352, 8.809], [7.352, 2.307, 9.54], [1.268, 3.211, 11.949], [4.939, 5.321, 12.883], [2.425, 3.596, 10.908], [5.224, 0.85, 6.826], [3.758, 9.966, 8.511], [0.376, 4.546, 12.263], [4.243, 5.355, 10.252], [0.204, 5.249, 5.017], [0.657, 6.54, 7.254], [2.647, 9.554, 9.69], [5.748, 2.313, 6.304], [7.831, 8.532, 12.713], [6.402, 7.905, 18.291], [5.584, 5.315, 17.762], [7.876, 2.478, 23.978], [9.099, 2.265, 19.558], [7.552, 6.188, 18.318], [5.11, 4.34, 19.639], [5.065, 7.772, 19.852], [0.708, 4.241, 18.347], [10.064, 7.834, 14.259], [2.626, 5.983, 23.972], [10.072, 7.914, 19.847], [10.318, 2.481, 23.921], [1.146, 7.706, 18.686], [7.878, 5.977, 23.973], [2.62, 9.482, 23.975], [10.272, 7.734, 21.964], [9.023, 7.73, 23.551], [8.948, 7.773, 17.828], [6.436, 9.478, 22.45], [1.047, 2.377, 20.24], [9.024, 0.727, 23.553], [1.071, 0.454, 18.236], [7.549, 4.225, 22.161], [5.858, 10.169, 16.627], [8.078, 4.247, 18.602], [3.77, 0.729, 23.551], [5.022, 0.728, 21.966], [7.551, 0.726, 22.165], [2.028, 2.467, 18.454], [5.023, 7.727, 21.964], [3.77, 7.731, 23.548], [3.772, 4.23, 23.552], [10.252, 0.581, 19.884], [6.093, 9.444, 20.452], [0.852, 6.353, 16.381], [1.186, 5.983, 22.445], [7.489, 9.484, 17.571], [0.916, 5.83, 20.36], [6.436, 5.977, 22.45], [7.55, 7.73, 22.163], [5.022, 4.229, 21.968], [10.274, 0.729, 21.965], [0.9, 9.489, 20.436], [10.319, 5.982, 23.918], [2.1, 5.845, 18.73], [10.234, 3.98, 15.081], [3.601, 1.377, 18.841], [2.3, 7.734, 22.156], [2.301, 0.733, 22.159], [3.73, 6.259, 19.831], [6.435, 2.475, 22.451], [7.683, 2.32, 18.055], [1.184, 9.483, 22.446], [8.952, 9.595, 19.526], [5.158, 0.67, 19.813], [10.314, 9.483, 23.92], [1.187, 2.482, 22.448], [2.625, 2.482, 23.976], [3.85, 9.262, 19.206], [8.964, 6.162, 19.824], [8.2, 2.781, 16.172], [6.31, 5.981, 20.203], [5.061, 9.478, 23.918], [9.023, 4.227, 23.548], [5.067, 2.478, 23.924], [5.069, 5.982, 23.924], [7.872, 9.479, 23.983], [2.301, 4.232, 22.161], [5.978, 2.555, 20.303], [9.879, 4.263, 19.833], [10.273, 4.228, 21.962], [2.443, 9.099, 17.814], [1.912, 2.791, 13.416], [1.546, 3.719, 14.986], [0.151, 0.503, 16.318], [8.32, 4.343, 15.173], [3.052, 7.218, 17.23], [10.44, 0.191, 14.532], [4.585, 2.202, 15.507], [0.23, 9.279, 13.4], [5.706, 2.954, 17.761], [3.197, 10.087, 16.234], [4.69, 0.284, 15.246], [8.499, 5.902, 16.259], [8.406, 4.591, 13.306], [6.432, 7.182, 14.36], [6.373, 4.326, 15.174], [6.386, 4.179, 10.963], [2.659, 6.202, 15.812], [6.839, 0.612, 18.693], [1.273, 2.135, 16.38], [9.923, 7.487, 16.047], [8.988, 0.594, 17.183], [3.234, 3.996, 19.077], [3.782, 10.446, 13.559], [0.52, 9.105, 16.542], [4.969, 4.012, 16.333], [2.914, 4.282, 16.479]]}, "structure_after_r2SCAN": {"cell_angstrom": [10.5, 10.5, 29.0], "elements": "Si Si O O O O Si Si O Si Si Si O O Si O O O O O Si Si Si O Si Si O O Si Si O Si O O O O O Si Si O O O O O O O O O O O Si O Si O O O Si O O O Si O O O O O O O O Si Si O O O O O Hf Hf Hf O O O Hf O O O O O Hf O Hf O Hf O O O O Hf O O Hf O Hf Hf Hf O O Hf Hf O Hf O O O O O Hf O O O O O Hf Hf Hf O Hf O Hf O O O O O O Hf O O O O O Hf O Hf O Ta Ta Ta O O O Al O O Ta O O O O O Al O O Ta O O O O Ta O", "tags": "11101110100010000010101010011111000100001110011001001010010111100110010111211111121212222121212112221222111211222212111221212112221111222222112111111111111111111111111111", "positions_angstrom": [[0.205, 0.474, 10.744], [8.137, 1.01, 8.962], [1.877, 5.681, 9.334], [2.651, 1.291, 7.013], [10.421, 9.793, 11.761], [9.0, 6.418, 11.535], [3.276, 9.043, 12.726], [8.625, 1.405, 5.903], [6.323, 6.746, 11.311], [2.862, 2.906, 6.943], [1.826, 6.92, 8.296], [10.411, 3.842, 5.854], [4.206, 7.782, 13.194], [6.499, 3.457, 7.176], [7.624, 4.631, 7.221], [4.256, 3.054, 6.022], [7.015, 5.874, 6.397], [8.949, 10.359, 5.481], [8.061, 8.706, 15.531], [7.37, 8.236, 5.355], [7.123, 8.627, 14.146], [3.783, 0.12, 7.05], [2.962, 4.546, 9.691], [3.461, 9.398, 6.019], [7.765, 7.483, 11.4], [7.291, 8.768, 8.561], [8.755, 1.414, 7.546], [6.16, 9.908, 14.111], [9.363, 4.892, 11.93], [7.625, 3.807, 9.95], [4.361, 5.919, 15.212], [4.994, 6.543, 13.844], [2.096, 7.242, 5.15], [6.136, 8.044, 7.671], [7.091, 1.838, 5.417], [2.043, 5.314, 14.273], [9.135, 4.276, 6.766], [0.604, 6.722, 5.637], [6.324, 7.329, 6.208], [3.176, 3.6, 8.402], [0.419, 1.928, 11.447], [1.86, 8.661, 13.327], [9.382, 0.591, 9.848], [7.843, 4.937, 8.784], [9.776, 2.42, 5.271], [7.802, 8.194, 9.966], [1.715, 8.299, 9.13], [1.421, 3.504, 6.436], [3.222, 7.095, 7.473], [9.007, 3.866, 10.755], [3.409, 7.758, 5.995], [8.639, 8.682, 7.602], [5.463, 5.381, 11.289], [4.869, 7.239, 5.486], [3.337, 9.206, 11.089], [10.0, 7.893, 5.372], [8.78, 8.806, 5.954], [1.56, 0.25, 9.863], [7.026, 10.352, 8.809], [7.355, 2.293, 9.525], [1.292, 3.177, 11.901], [4.935, 5.287, 12.812], [2.46, 3.585, 10.888], [5.224, 0.85, 6.826], [3.758, 9.966, 8.511], [0.406, 4.517, 12.213], [4.285, 5.34, 10.188], [0.204, 5.249, 5.017], [0.657, 6.54, 7.254], [2.632, 9.552, 9.654], [5.748, 2.313, 6.304], [7.844, 8.508, 12.668], [6.394, 7.807, 18.176], [5.57, 5.251, 17.649], [7.819, 2.372, 23.846], [9.049, 2.173, 19.436], [7.547, 6.096, 18.214], [5.072, 4.234, 19.522], [5.035, 7.674, 19.713], [0.679, 4.147, 18.209], [10.055, 7.757, 14.165], [2.57, 5.876, 23.84], [10.043, 7.813, 19.721], [10.261, 2.374, 23.789], [1.132, 7.617, 18.585], [7.821, 5.87, 23.842], [2.563, 9.375, 23.844], [10.215, 7.627, 21.833], [8.966, 7.624, 23.419], [8.945, 7.687, 17.738], [6.379, 9.371, 22.319], [0.998, 2.288, 20.116], [8.967, 0.621, 23.421], [1.038, 0.378, 18.126], [7.492, 4.118, 22.03], [5.814, 10.074, 16.56], [8.098, 4.159, 18.416], [3.713, 0.623, 23.419], [4.965, 0.622, 21.835], [7.494, 0.619, 22.033], [2.005, 2.38, 18.347], [4.966, 7.621, 21.832], [3.713, 7.624, 23.416], [3.716, 4.124, 23.421], [10.196, 0.489, 19.757], [6.07, 9.337, 20.315], [0.858, 6.294, 16.286], [1.13, 5.876, 22.313], [7.477, 9.396, 17.495], [0.882, 5.727, 20.224], [6.379, 5.87, 22.318], [7.493, 7.623, 22.031], [4.965, 4.122, 21.836], [10.217, 0.623, 21.834], [0.853, 9.4, 20.3], [10.262, 5.876, 23.786], [2.079, 5.754, 18.601], [10.259, 3.956, 15.04], [3.57, 1.283, 18.718], [2.243, 7.627, 22.025], [2.244, 0.626, 22.028], [3.706, 6.162, 19.698], [6.378, 2.369, 22.319], [7.653, 2.235, 17.914], [1.127, 9.376, 22.314], [8.906, 9.498, 19.419], [5.127, 0.564, 19.681], [10.257, 9.376, 23.789], [1.13, 2.375, 22.316], [2.568, 2.375, 23.845], [3.827, 9.183, 19.107], [8.931, 6.059, 19.722], [8.183, 2.653, 16.009], [6.282, 5.873, 20.076], [5.004, 9.371, 23.787], [8.966, 4.12, 23.417], [5.01, 2.371, 23.793], [5.012, 5.875, 23.792], [7.815, 9.372, 23.852], [2.244, 4.125, 22.03], [5.937, 2.45, 20.181], [9.859, 4.158, 19.692], [10.216, 4.121, 21.831], [2.415, 9.033, 17.724], [1.935, 2.726, 13.354], [1.566, 3.668, 14.915], [0.136, 0.434, 16.212], [8.334, 4.256, 15.075], [3.05, 7.176, 17.121], [10.425, 0.092, 14.436], [4.592, 2.162, 15.417], [0.242, 9.193, 13.321], [5.696, 2.907, 17.663], [3.171, 10.037, 16.149], [4.675, 0.233, 15.179], [8.514, 5.833, 16.138], [8.434, 4.529, 13.224], [6.431, 7.144, 14.29], [6.382, 4.296, 15.082], [6.426, 4.15, 10.957], [2.654, 6.161, 15.708], [6.816, 0.539, 18.578], [1.278, 2.057, 16.27], [9.909, 7.402, 15.949], [8.975, 0.51, 17.087], [3.197, 3.898, 18.986], [3.767, 10.394, 13.502], [0.496, 9.034, 16.448], [4.967, 3.982, 16.224], [2.903, 4.264, 16.417]]}, "run_times": ["melt and quench of 2 cells with the learned potential PET-MAD, 64 runs (170 atoms): 2,696 to 5,265 s each on 4 vCPUs (AMD EPYC, Intel Xeon).", "r²SCAN relaxation, 128 runs (170 atoms): 122 to 1,030 s each on 16 vCPUs (AMD EPYC, Intel Xeon).", "HSE06 single point, 4 runs (170 atoms): 577 to 1,175 s each on 16 vCPUs (Intel Xeon)."]}